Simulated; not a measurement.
{"formula": "ZnBeTe2", "space_group": "P-4m2", "property": "Raman spectrum", "method": {"name": "harmonic modes at Γ, from force constants by displacements in r²SCAN+rVV10, and Born charges and Raman tensors by perturbation theory in r²SCAN, with Placzek's formula for a powder's areas at 532 nm and 300 K, off resonance", "program": "The DFT code, with our own scripts for the modes, their symmetries and their areas", "known_error": "In our tests on 40 insulators, half of 110 measured Raman lines were met within 1.4%, and nine in ten within 7%; the line of largest area was the one that is measured strongest in 8 of 10 crystals (whose spectra we took from memory), and no efficiency was set against a measured one."}, "notes": ["Strongest means of largest area. Widths aren't calculated, and a narrow line may stand taller.", "Only a few kinds of bond are examined in naming a mode's motion, so it may also stretch others.", "Stability away from Γ wasn't calculated.", "The values leave out spin–orbit coupling.", "The remaining notes are on the crystal's structure and ground state.", "The gap in r²SCAN+rVV10 is typically 20 to 30% too narrow, by our tests.", "With spin–orbit coupling a gap in r²SCAN+rVV10 is usually too narrow, so it needn't be nearer the real one than the gap without."], "caution": "Some of these results are doubtful; see the notes after them.", "structure": {"cell": {"a": 4.132, "c": 5.899}, "sites": [["Zn", "1a", 0, 0, 0], ["Be", "1c", 0.5, 0.5, 0.5], ["Te", "2g", 0, 0.5, 0.2703]], "relaxed_in": "r²SCAN+rVV10", "starting_structure": "a calculated one, made by putting other elements into a structure from the Materials Project or the Crystallography Open Database and relaxing it with the learned potential PET-OMat"}, "values": {"lines_allowed_by_symmetry": 6, "strongest_line_cm-1": 76, "strongest_line_percent_of_area": 54, "strongest_line_efficiency_1e-9_per_cm_per_sr": 820, "total_efficiency_1e-9_per_cm_per_sr": 1500, "lines": [{"frequency_cm-1": 76, "symmetry": "E", "area_percent_of_strongest": 100, "kinetic_energy_and_motion": "Te 75%, Zn 22%"}, {"frequency_cm-1": 154, "symmetry": "A1", "area_percent_of_strongest": 44, "kinetic_energy_and_motion": "Te 100%"}, {"frequency_cm-1": 187, "symmetry": "E", "area_percent_of_strongest": 3, "kinetic_energy_and_motion": "Zn 58%, Te 42%; stretches Zn–Te"}, {"frequency_cm-1": 197, "symmetry": "B2", "area_percent_of_strongest": "<1", "kinetic_energy_and_motion": "Zn 80%, Te 20%; stretches Zn–Te"}, {"frequency_cm-1": 406, "symmetry": "E", "area_percent_of_strongest": 26, "kinetic_energy_and_motion": "Be 94%; stretches Be–Te"}, {"frequency_cm-1": 469, "symmetry": "B2", "area_percent_of_strongest": 11, "kinetic_energy_and_motion": "Be 97%; stretches Be–Te"}], "optical_modes_by_where_symmetry_allows_them": {"Raman": "A1", "Raman and infrared": "2B2 + 3E"}, "mean_electronic_permittivity": 7.36}, "ground_state": {"method": "r²SCAN+rVV10", "program": "dft", "energy_above_hull_meV_per_atom": 18, "magnetic_order": "none"}, "notes_on_the_results": {"notes": ["With a least direct gap of only 2.39 eV in r²SCAN+rVV10, the Raman strengths are rough, and in our test a gap of 1.2 eV gave ZnO the wrong strongest line. They grow fast as a gap narrows, so any error in the gap shows in them, and a laser of 2.33 eV that is near the real gap, or above it, gives other strengths, by resonance.", "Polar modes are given at their transverse frequencies, with only the Raman area that is scattered within about 15 cm⁻¹ of those. Their longitudinal and oblique waves scatter at other frequencies, up to 484 cm⁻¹, and are left out of the lines, the total and the shares."]}, "run_times": {"this_property": ["r²SCAN+rVV10 finite-difference Γ-point phonons with their ground state (4 atoms, 150 k-points): 27 s on 4 vCPUs (AMD EPYC 9R45).", "r²SCAN DFPT permittivity and Born charges with their ground state (4 atoms, 150 k-points, further k-points of its own for the field's response): 14 s on 4 vCPUs (AMD EPYC 9R45).", "r²SCAN DFPT Raman tensors and χ⁽²⁾ with their ground state (4 atoms, 144 k-points, 700-point k-mesh for the density and further k-points of its own for the field's response): 2.8 min on 16 vCPUs (Intel Xeon).", "Together these used 47 vCPU-minutes."]}}